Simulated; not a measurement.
{"formula": "FrRbO2", "space_group": "C2/c", "property": "spin–orbit splittings at the band edges", "method": {"name": "r²SCAN with spin–orbit coupling", "program": "dft", "known_error": "In our tests on 11 semiconductors with no atom heavier than tellurium, r²SCAN's split-off energies were typically 5% under the measured ones (in Carrier and Wei, arXiv:cond-mat/0403409), while its gaps are usually too narrow, and its spin splittings have had only one test against measurement (Sakano et al., arXiv:1205.3005)."}, "notes": ["The bands, and so the gap, were made self-consistent with spin–orbit coupling, with no atom moved.", "The crystal has an inversion, which with time reversal keeps every level twofold, so no band's spins are split.", "The remaining notes are on the crystal's structure and ground state.", "Nearly all the compounds of Fr from which the hull is built are copies of like elements' compounds, so a missing competing phase is likelier than usual.", "The gap in r²SCAN+rVV10 is typically 20 to 30% too narrow, by our tests."], "structure": {"cell": {"a": 7.421, "b": 7.564, "c": 7.086, "beta": 97.88}, "sites": [["Fr", "4e", 0, 0.1034, 0.25], ["Rb", "4e", 0, 0.5875, 0.25], ["O", "8f", 0.2376, 0.1698, 0.9374]], "relaxed_in": "r²SCAN+rVV10", "starting_structure": "a guess, made by putting other elements into another crystal's structure, with its cell estimated from like compounds, by learned potentials and a fit to DFT's volumes"}, "values": {"r²SCAN_gap_without_the_coupling_eV": 2.06, "r²SCAN_gap_with_the_coupling_eV": 2.04, "valence_top_at": "Γ", "conduction_bottom_at": "Γ", "valence_spin_splitting_meV": 0, "valence_spin_splitting_coefficient_α_eV_Å": 0, "conduction_spin_splitting_meV": 0, "conduction_spin_splitting_coefficient_α_eV_Å": 0}, "ground_state": {"method": "r²SCAN+rVV10", "program": "dft", "energy_above_hull_meV_per_atom": 23, "magnetic_order": "none"}, "notes_on_the_results": {"notes": ["Without the coupling, neither edge is a threefold level that lies clear of the other bands, so no split-off energy is given."]}, "run_times": {"this_property": ["r²SCAN single point, 2 runs (8 atoms): 7 s (48 k-points) and 14 s (196 k-points) on 4 vCPUs (Intel Xeon).", "r²SCAN single point with band energies, 2 runs (8 atoms, 48 k-points): 6 s (bands at 5 k-points) and 16 s (bands at 107 k-points) on 4 vCPUs (Intel Xeon).", "r²SCAN+SOC single point with band energies (8 atoms, 48 k-points, with a search for the band edges over many further k-points): 2.0 min on 16 vCPUs (Intel Xeon).", "Together these used 35 vCPU-minutes."]}}